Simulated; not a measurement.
{"molecule": "TaF3Cl", "what": "How chlorotrifluorotantalum ionises, takes up an electron and breaks into ions, in the gas", "formula": "ClF3Ta", "about": "Each species is calculated as one molecule in vacuum, in its lowest form found. Molecules are chosen to fill series, and some have never been made.", "series": ["The ions of MF3Cl, in the gas", "The ions of TaF3X, in the gas", "The ions of TaFₙCl, in the gas", "The ions of TaF₄₋ₙClₙ, in the gas", "The ions of TaF3Clₙ, in the gas", "Ions by the loss of F from MF3Cl, in the gas", "Ions by the loss of F from TaF3X, in the gas", "Ions by the loss of F from TaFₙCl, in the gas", "Ions by the loss of F from TaF₄₋ₙClₙ, in the gas", "Ions by the loss of F from TaF3Clₙ, in the gas", "Ions by the loss of Cl from MF3Cl, in the gas", "Ions by the loss of X from TaF3X, in the gas", "Ions by the loss of Cl from TaFₙCl, in the gas", "Ions by the loss of Cl from TaF₄₋ₙClₙ, in the gas"], "method": {"program": "PySCF 2.15.1, with density fitting. Our own code converges most of its orbitals, by direct minimisation, moves the atoms, and does some of its sums in a faster order.", "structures": "Relaxed in ωB97X-D3(BJ) and def2-TZVP (def2-SVP on C and H past 12 atoms), with core potentials beyond Kr, and with diffuse s and p functions for an anion. Differences of its forces gave the harmonic vibrations. Hirshfeld's charges and spins rest on spherical, spin-restricted Hartree–Fock atoms in their ground configurations, with fractional fillings.", "search": "A neutral's shapes, conformers and spins were searched with the learned potential OrbMol-v2, and then with DFT. Each ion was relaxed in its likely spins, first in def2-SVP, from the neutral's structure, from forms that the potential proposed and, with up to 8 atoms, from stretched and bent ones. It's the lowest form that any start reached, even if its bonds changed. Other isomers weren't searched for, and may lie lower.", "energies": "Differences of single points on those structures, with all electrons and scalar relativity (X2C), in x2c-TZVPPall with diffuse s, p and d functions (on H, x2c-TZVPall with a diffuse s). Each electronic state is the lowest found in ωB97X-D3(BJ), and the other methods start from it. Open shells are unrestricted, and so is a singlet where that was found to lower it. The main method is ωB97M-V, whose VV10 term is added after convergence, and B2GP-PLYP is a double hybrid. Each species has the spin that is lowest in ωB97M-V, unless all three other functionals put another lower. PBE0, and r²SCAN more so, tend to spread a hole or an extra electron too widely, which makes such ions too stable. An anion counts only if it holds its electron, in ωB97M-V and at its own structure, since the energy of one that doesn't depends on the basis.", "CCSD(T)": "On BHandHLYP's determinant of the same state, in x2c-QZVPPall with diffuse s to f functions (on H, x2c-TZVPPall with diffuse s and p). The empty orbitals are cut to the natural ones with fillings over about 10⁻⁴, and MP2 adds the rest. The valence is correlated, with the outer core of groups 1 to 12 and the filled d shell of groups 13 and 14. It isn't extrapolated to a complete basis.", "shared_terms": "Every method's value includes the same spin–orbit shift, from two-component X2C with Boettger's screening, in a split-valence basis, with 30% exact and 70% non-collinear Slater exchange, whose spin part is scaled where a transition metal's spin would otherwise change. In tests that scaling itself lowered a state by up to 0.14 eV (2% of an ionisation energy), and which states had it isn't recorded. The shift can also miss much of a degenerate level's lowering, which matters most in small radicals of heavy metals. Adiabatic values and thresholds are for 0 K, with the same unscaled zero-point energies. Vertical ones have none. An affinity is positive where the anion lies below the neutral.", "neutrals_whose_search_was_refined_in_PBE0-D3(BJ)_in_dft": ["TaF3Cl", "TaF3"]}, "checks_against_measurements": ["On 24 measured vertical ionisation energies of transition metals' compounds (d⁰ and d¹⁰ halides and oxides, metallocenes and two carbonyls), ωB97M-V is off by a mean of 0.22 eV (2.3%), which passes the limit of 5% that was set beforehand, as do its trends. It had no case like this one, so this counts as unchecked.", "On 23 measured adiabatic ionisation energies of transition metals' compounds (small oxides, carbonyls, Cp compounds and three monofluorides), ωB97M-V is off by a mean of 0.22 eV (2.9%), which passes the limit of 5% that was set beforehand, as do its trends. It had no case like this one, so this counts as unchecked.", "On 36 measured adiabatic electron affinities of transition metals' compounds (mostly oxides and carbonyls, with only two halides), ωB97M-V is off by a mean of 0.20 eV (9.8%), which passes the limit of 12% that was set beforehand, as do its trends. It had no case like this one, so this counts as unchecked.", "On 14 measured vertical detachment energies (two thirds of them of metal halides' closed-shell anions), ωB97M-V is off by a mean of 0.13 eV (2.7%), but that is too few to judge. It gave no value for 1 more. Its mean signed error is -2.0%, and its largest is 0.22 eV. Its differences between related molecules are 17% off, and 5 of the 5 that are clearly not zero have the right sign. The other methods' mean errors are PBE0-D3(BJ) 11.1% on 14, r²SCAN-D4 15.0% on 14, B2GP-PLYP-D3(BJ) 5.4% on 14, CCSD(T) 1.2% on 14.", "On 16 measured thresholds of dissociative ionisation (of halomethanes, three hydrides and three carbonyls), ωB97M-V is off by a mean of 0.25 eV (2.1%), which passes the limit of 3% that was set beforehand, as do its trends. It had no case like this one, so this counts as unchecked.", "Vertical affinities and the other thresholds have no check of their own."], "check_of_the_search": "120 of these molecules, of up to 25 atoms, were drawn at random and calculated again from other starts, with twice the search. Of 63 main-group ones, 59 kept their ionisation energies and adiabatic affinity within 0.05 eV (about 0.5% of an ionisation energy), and in 1 a value changed by over 0.2 eV or only one search found the ion. Of 57 with a transition metal, 54 kept their ionisation energies and adiabatic affinity within 0.05 eV (about 0.5% of an ionisation energy), and in none a value changed by over 0.2 eV or only one search found the ion.", "check_in_a_second_code": "Psi4 1.11 repeated ωB97M-V's single points for 56 small molecules drawn at random, from its own first guess and with no search for the electronic state. Of 99 adiabatic ionisation energies and affinities, 88 agree within 0.02 eV (about 0.2% of an ionisation energy, or 1% of an affinity), and 9 differ by over 0.1 eV. In 8 of those Psi4's total energies are the higher, as they would be if it stopped in a higher state. The median difference is 0.3 meV. ", "ionisation": {"vertical_ionisation_energy": {"eV": {"ωB97M-V": 8.74, "PBE0-D3(BJ)": 8.69, "r²SCAN-D4": 8.58, "B2GP-PLYP-D3(BJ)": 8.59, "CCSD(T)": 8.62}, "agreement": "They agree on its sign, and span 0.16 eV (2% of ωB97M-V's).", "of_which_eV": {"spin–orbit": 0.02}}, "adiabatic_ionisation_energy": {"eV": {"ωB97M-V": 7.54, "PBE0-D3(BJ)": 7.47, "r²SCAN-D4": 7.4, "B2GP-PLYP-D3(BJ)": 7.44, "CCSD(T)": 7.49}, "agreement": "They agree on its sign, and span 0.14 eV (2% of ωB97M-V's).", "of_which_eV": {"zero-point": 0.03, "spin–orbit": -0.02}}, "the_ion's_relaxation_from_the_neutral's_structure_in_ωB97M-V_eV": -1.19, "the_orbital_that_is_emptied_in_ωB97M-V": {"percent_on": {"Ta 5d": 63, "Ta 6s": 16, "F 2p": 10, "Cl 3p": 6, "beyond the free atoms' filled and partly filled shells": 5}, "rms_radius_Å": 1.5, "without_that_electron_it_is_a": "singlet"}}, "attachment": {"vertical_electron_affinity": {"eV": {"ωB97M-V": 1.06, "PBE0-D3(BJ)": 0.96, "r²SCAN-D4": 0.85, "B2GP-PLYP-D3(BJ)": 1.03, "CCSD(T)": 1.11}, "agreement": "They agree on its sign, and span 0.26 eV (25% of ωB97M-V's).", "of_which_eV": {"spin–orbit": 0.04}}, "adiabatic_electron_affinity": {"eV": {"ωB97M-V": 2.0, "PBE0-D3(BJ)": 1.76, "r²SCAN-D4": 1.69, "B2GP-PLYP-D3(BJ)": 1.96, "CCSD(T)": 2.09}, "agreement": "They agree on its sign, and span 0.40 eV (20% of ωB97M-V's).", "of_which_eV": {"zero-point": 0.02, "spin–orbit": 0.0}}, "anion's_vertical_detachment_energy": {"eV": {"ωB97M-V": 2.73, "PBE0-D3(BJ)": 2.52, "r²SCAN-D4": 2.39, "B2GP-PLYP-D3(BJ)": 2.63, "CCSD(T)": 2.73}, "agreement": "They agree on its sign, and span 0.34 eV (12% of ωB97M-V's).", "of_which_eV": {"spin–orbit": 0.05}}, "the_ion's_relaxation_from_the_neutral's_structure_in_ωB97M-V_eV": -0.96, "the_extra_electron's_orbital_in_the_relaxed_anion_in_ωB97M-V": {"percent_on": {"Ta 5d": 63, "Ta 6s": 35}, "rms_radius_Å": 1.6, "without_that_electron_it_is_a": "doublet"}}, "breaking": {"a_threshold_is": "The least energy that an electron has to bring, for two parts at rest in their lowest forms. An ion can appear later than that, since no barrier or rate of breaking is calculated, and attachment happens only at the molecule's resonances, which aren't calculated either. A negative threshold means that the step gives out energy. To break a bond into neutrals or an ion pair, an electron usually has to excite the molecule first, which can take several eV more than the energy given. Only the breaks that are listed were calculated, and another, such as one within a ligand or the loss of H2 or HX, may need less.", "breaks": [{"parts": [{"species": "TaF2Cl", "name": "chlorodifluorotantalum", "spins": {"TaF2Cl": "singlet"}, "notes": ["Its ions weren't calculated here."]}, {"species": "F", "name": "fluorine atom", "spins": {"F": "doublet", "F⁺": "triplet", "F⁻": "singlet"}, "in_ωB97M-V_eV": {"adiabatic ionisation energy": 17.43, "adiabatic electron affinity": 3.34}}], "thresholds": [{"bond dissociation energy at 0 K": "TaF3Cl → TaF2Cl + F", "eV": {"ωB97M-V": 5.71, "PBE0-D3(BJ)": 5.76, "r²SCAN-D4": 5.97, "B2GP-PLYP-D3(BJ)": 5.76, "CCSD(T)": 5.68}, "agreement": "They agree on its sign, and span 0.29 eV (5% of ωB97M-V's).", "of_which_eV": {"zero-point": -0.06, "spin–orbit": -0.07}}, {"dissociative ionisation": "e⁻ + TaF3Cl → TaF2Cl + F⁺ + 2 e⁻", "eV": {"ωB97M-V": 23.14, "PBE0-D3(BJ)": 23.19, "r²SCAN-D4": 23.5, "B2GP-PLYP-D3(BJ)": 23.13, "CCSD(T)": 23.0}, "agreement": "They agree on its sign, and span 0.50 eV (2% of ωB97M-V's).", "of_which_eV": {"zero-point": -0.06, "spin–orbit": -0.07}, "dissociation_energy_of_TaF3Cl⁺_into_these_in_ωB97M-V_eV": 15.6}, {"dissociative attachment": "e⁻ + TaF3Cl → TaF2Cl + F⁻", "eV": {"ωB97M-V": 2.38, "PBE0-D3(BJ)": 2.54, "r²SCAN-D4": 2.68, "B2GP-PLYP-D3(BJ)": 2.41, "CCSD(T)": 2.33}, "agreement": "They agree on its sign, and span 0.35 eV (15% of ωB97M-V's).", "of_which_eV": {"zero-point": -0.06, "spin–orbit": -0.07}, "dissociation_energy_of_TaF3Cl⁻_into_these_in_ωB97M-V_eV": 4.38}]}, {"parts": [{"species": "TaF3", "name": "tantalum trifluoride", "spins": {"TaF3": "singlet", "TaF3⁺": "doublet", "TaF3⁻": "doublet"}, "in_ωB97M-V_eV": {"adiabatic ionisation energy": 8.29, "adiabatic electron affinity": 0.69}}, {"species": "Cl", "name": "chlorine atom", "spins": {"Cl": "doublet", "Cl⁺": "triplet", "Cl⁻": "singlet"}, "in_ωB97M-V_eV": {"adiabatic ionisation energy": 12.99, "adiabatic electron affinity": 3.59}}], "thresholds": [{"bond dissociation energy at 0 K": "TaF3Cl → TaF3 + Cl", "eV": {"ωB97M-V": 4.07, "PBE0-D3(BJ)": 4.24, "r²SCAN-D4": 4.43, "B2GP-PLYP-D3(BJ)": 4.13, "CCSD(T)": 4.01}, "agreement": "They agree on its sign, and span 0.42 eV (10% of ωB97M-V's).", "of_which_eV": {"zero-point": -0.04, "spin–orbit": -0.08}}, {"dissociative ionisation": "e⁻ + TaF3Cl → TaF3⁺ + Cl + 2 e⁻", "eV": {"ωB97M-V": 12.36, "PBE0-D3(BJ)": 12.34, "r²SCAN-D4": 12.41, "B2GP-PLYP-D3(BJ)": 12.32, "CCSD(T)": 12.28}, "agreement": "They agree on its sign, and span 0.13 eV (1% of ωB97M-V's).", "of_which_eV": {"zero-point": -0.03, "spin–orbit": -0.04}, "dissociation_energy_of_TaF3Cl⁺_into_these_in_ωB97M-V_eV": 4.82}, {"dissociative ionisation": "e⁻ + TaF3Cl → TaF3 + Cl⁺ + 2 e⁻", "eV": {"ωB97M-V": 17.06, "PBE0-D3(BJ)": 17.22, "r²SCAN-D4": 17.46, "B2GP-PLYP-D3(BJ)": 17.02, "CCSD(T)": 16.91}, "agreement": "They agree on its sign, and span 0.55 eV (3% of ωB97M-V's).", "of_which_eV": {"zero-point": -0.04, "spin–orbit": -0.06}, "dissociation_energy_of_TaF3Cl⁺_into_these_in_ωB97M-V_eV": 9.52}, {"dissociative attachment": "e⁻ + TaF3Cl → TaF3⁻ + Cl", "eV": {"ωB97M-V": 3.38, "PBE0-D3(BJ)": 3.5, "r²SCAN-D4": 3.67, "B2GP-PLYP-D3(BJ)": 3.4, "CCSD(T)": 3.25}, "agreement": "They agree on its sign, and span 0.42 eV (12% of ωB97M-V's).", "of_which_eV": {"zero-point": -0.07, "spin–orbit": -0.05}, "dissociation_energy_of_TaF3Cl⁻_into_these_in_ωB97M-V_eV": 5.39}, {"dissociative attachment": "e⁻ + TaF3Cl → TaF3 + Cl⁻", "eV": {"ωB97M-V": 0.49, "PBE0-D3(BJ)": 0.72, "r²SCAN-D4": 0.86, "B2GP-PLYP-D3(BJ)": 0.62, "CCSD(T)": 0.49}, "agreement": "They agree on its sign, and span 0.37 eV (76% of ωB97M-V's).", "of_which_eV": {"zero-point": -0.04, "spin–orbit": -0.04}, "dissociation_energy_of_TaF3Cl⁻_into_these_in_ωB97M-V_eV": 2.49}, {"ion pair": "e⁻ + TaF3Cl → TaF3⁺ + Cl⁻ + e⁻", "eV": {"ωB97M-V": 8.78, "PBE0-D3(BJ)": 8.82, "r²SCAN-D4": 8.84, "B2GP-PLYP-D3(BJ)": 8.81, "CCSD(T)": 8.76}, "agreement": "They agree on its sign, and span 0.08 eV (1% of ωB97M-V's).", "of_which_eV": {"zero-point": -0.03, "spin–orbit": 0.0}}]}], "notes": ["Some or all of the channels that give an ion of TaF2Cl are missing here, and they may need much less than those given."]}, "structures": [{"species": "TaF3Cl", "spin": "doublet", "⟨S²⟩_in_ωB97M-V": 0.75, "in_ωB97X-D3(BJ)": {"parts": [{"part": "Ta", "count": 1, "Hirshfeld_charge_e": 0.81, "Hirshfeld_spin": 0.86}, {"part": "F", "count": 3, "distances_Å": {"Ta–F": 1.869}, "Hirshfeld_charge_e": -0.22, "Hirshfeld_spin": 0.03}, {"part": "Cl", "count": 1, "distances_Å": {"Ta–Cl": 2.289}, "Hirshfeld_charge_e": -0.15, "Hirshfeld_spin": 0.05}], "angles_degrees": {"Cl–Ta–F": [99, 134], "F–Ta–F": [97, 138]}, "zero_point_energy_eV": 0.2, "harmonic_wavenumbers_cm⁻¹": "116 138 154 162 214 406 662 674 696", "atoms_Å": "Ta 0.000 0.000 0.000; F 0.368 -1.696 -0.692; F 0.751 1.710 -0.053; F 0.421 -0.381 1.782; Cl -1.944 0.436 -1.128"}}, {"species": "TaF3Cl⁺", "spin": "singlet", "starts_relaxed": {"by the learned potential": 26, "by DFT": 9}, "in_ωB97X-D3(BJ)": {"parts": [{"part": "Ta", "count": 1, "Hirshfeld_charge_e": 1.22}, {"part": "F", "count": 3, "distances_Å": {"Ta–F": 1.807}, "Hirshfeld_charge_e": -0.1}, {"part": "Cl", "count": 1, "distances_Å": {"Ta–Cl": 2.197}, "Hirshfeld_charge_e": 0.09}], "angles_degrees": {"Cl–Ta–F": [109], "F–Ta–F": [110]}, "zero_point_energy_eV": 0.232, "harmonic_wavenumbers_cm⁻¹": "154 156 189 192 197 497 784 784 793", "atoms_Å": "Ta 0.000 0.000 0.000; F 0.773 -0.243 -1.615; F 0.256 -1.466 1.025; F 0.720 1.446 0.810; Cl -2.157 0.323 -0.265"}}, {"species": "TaF3Cl⁻", "spin": "singlet", "spins_relaxed": ["singlet", "triplet"], "starts_relaxed": {"by the learned potential": 44, "by DFT": 18}, "in_ωB97X-D3(BJ)": {"parts": [{"part": "Ta", "count": 1, "Hirshfeld_charge_e": 0.22}, {"part": "F", "count": 3, "distances_Å": {"Ta–F": 1.911}, "Hirshfeld_charge_e": -0.3}, {"part": "Cl", "count": 1, "distances_Å": {"Ta–Cl": 2.386}, "Hirshfeld_charge_e": -0.34}], "angles_degrees": {"Cl–Ta–F": [90, 180], "F–Ta–F": [90, 180]}, "zero_point_energy_eV": 0.18, "harmonic_wavenumbers_cm⁻¹": "63 121 146 182 251 322 586 593 633", "atoms_Å": "Ta 0.000 0.000 0.000; F -0.123 -1.862 -0.410; F 0.120 1.862 0.409; F 1.104 -0.403 1.503; Cl -1.387 0.505 -1.874"}}], "run_times": ["ωB97X-D3(BJ) relaxations of a neutral species, with its vibrations, and its single points in four functionals and with spin–orbit coupling, and its ions at that structure, its Hartree–Fock orbitals and its dipole in small fields, in PySCF (5 atoms): 573 s on 8 vCPUs (AMD EPYC).", "CCSD(T) in a quadruple-zeta basis, in PySCF, 13 runs (4 to 5 atoms): 83 to 1,338 s each on 16 vCPUs (AMD EPYC, Intel Xeon).", "search over the ions' shapes, conformers and spins, with the learned potential OrbMol-v2, 2 runs (4 to 5 atoms): 18 to 24 s each on 4 vCPUs (AMD EPYC).", "ωB97X-D3(BJ) relaxations of a cation, with its vibrations, and its single points in four functionals and with spin–orbit coupling, in PySCF (5 atoms): 337 s on 8 vCPUs (AMD EPYC).", "ωB97X-D3(BJ) relaxations of an anion, with its vibrations, and its single points in four functionals and with spin–orbit coupling, in PySCF (5 atoms): 896 s on 8 vCPUs (Intel Xeon).", "search over shapes, conformers and spins, with the learned potential OrbMol-v2 (4 atoms): 12 s on 4 vCPUs (AMD EPYC).", "ωB97X-D3(BJ) relaxations of a neutral species, with its vibrations, and its single points in four functionals and with spin–orbit coupling, in PySCF (4 atoms): 571 s on 4 vCPUs (AMD EPYC).", "ωB97X-D3(BJ) relaxations of a neutral species, with its vibrations, and its single points in four functionals and with spin–orbit coupling, and its ions at that structure, its Hartree–Fock orbitals and its dipole in small fields, in PySCF, 3 runs (1 to 4 atoms): 14 to 429 s each on 4 vCPUs (AMD EPYC).", "CCSD(T) in a quadruple-zeta basis, in PySCF, 6 runs (1 atoms): 6 to 10 s each on 4 vCPUs (AMD EPYC).", "ωB97X-D3(BJ) relaxations of a cation, with its vibrations, and its single points in four functionals and with spin–orbit coupling, in PySCF, 3 runs (1 to 4 atoms): 10 to 300 s each on 4 vCPUs (AMD EPYC).", "ωB97X-D3(BJ) relaxations of an anion, with its vibrations, and its single points in four functionals and with spin–orbit coupling, in PySCF, 3 runs (1 to 4 atoms): 13 to 1,131 s each on 4 vCPUs (AMD EPYC)."]}